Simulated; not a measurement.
{"formula": "Ta4GeSi", "space_group": "P4/mcc", "property": "relaxed structure and formation energy", "method": {"name": "r²SCAN", "program": "our DFT code", "known_error": "On alloys and other crystals with few anions or none in our tests, it missed measured formation enthalpies by 0.05 eV per atom and volumes by 1.5% on average. Its competing phases and elements may have used any of our builds. Put on one zero, their energies agreed within 0.13 meV per atom in nine of ten, but about one magnetic run in fifty ended in another state."}, "notes": ["A learned potential took the relaxation's first steps, and DFT finished it. No distortion of lower symmetry was looked for, except any that an order of spins or orbitals brings, so the crystal may be unstable against one.", "The values with spin–orbit coupling rest on a further run, with no atom moved. All the others leave it out. In our tests on six compounds, our DFT code and VASP differed by 0.01 eV per atom on average in the coupling's effect on the formation energy.", "The hull is built from a list of measured and predicted phases of these elements, in the same method. Most of those were relaxed by a learned potential and then loosely by DFT, which in a few left the potential's cell as it was.", "In our tests the cohesive energies of 22 transition metals missed by 0.4 eV per atom on average, and a compound carries its elements' errors in proportion.", "The states at the Fermi level are averaged over about 0.1 eV.", "The formation energy is relative to bcc Ta, diamond Ge and diamond Si.", "Our list of phases has no other structure of this formula, so none was compared."], "structure": {"cell": {"a": 6.193, "c": 5.121}, "sites": [["Ta", "8m", 0.1685, 0.3439, 0], ["Ge", "2a", 0, 0, 0.25], ["Si", "2c", 0.5, 0.5, 0.25]], "relaxed_in": "r²SCAN", "before_relaxation": {"source": "a calculated one from the Alexandria database", "space_group": "P4/mcc", "cell": {"a": 6.224, "c": 5.16}, "sites": [["Ta", "8m", 0.1683, 0.3439, 0], ["Ge", "2a", 0, 0, 0.25], ["Si", "2c", 0.5, 0.5, 0.25]]}}, "values": {"formation_energy_eV_per_atom": -0.478, "energy_above_hull_meV_per_atom": 36, "cohesive_energy_eV_per_atom": 7.21, "band_gap_eV": 0.0, "states_at_fermi_level_per_eV_per_atom": 0.55, "unenhanced_sommerfeld_coefficient_mJ_per_K2_per_mol_of_atoms": 1.29, "density_g_per_cm3": 13.94, "volume_Å3_per_atom": 16.37, "magnetic_order": "none", "formation_energy_with_spin_orbit_eV_per_atom": -0.497, "band_gap_with_spin_orbit_eV": 0.0, "states_at_fermi_level_with_spin_orbit_per_eV_per_atom": 0.41, "dimensions_of_bonding": 3, "is_polar": false, "nearest_neighbours_Å": {"Ge–Ge": 2.56, "Si–Si": 2.56, "Ta–Si": 2.61}, "neighbours": {"Ta": "2 Si at 2.61 Å, 2 Ge at 2.70 Å and 11 Ta at 2.85 to 3.35 Å", "Ge": "2 Ge at 2.56 Å and 8 Ta at 2.70 Å", "Si": "2 Si at 2.56 Å and 8 Ta at 2.61 Å"}, "lowest_mixture_of_other_formulas": [{"formula": "Ta5GeSi2", "space_group": "I4/mcm", "share_of_atoms": 0.667, "formation_energy_eV_per_atom": -0.606, "structure_is_by_analogy": true}, {"formula": "Ta3Ge", "space_group": "P4_2/n", "share_of_atoms": 0.333, "formation_energy_eV_per_atom": -0.329, "structure_is_from": "the Materials Project"}], "energy_above_that_mixture_meV_per_atom": 36}, "notes_on_the_results": {"notes": ["The relaxed crystal is itself among the listed phases, one from Alexandria.", "No lower state came from starting with parallel spins."]}, "run_times": {"relaxation_and_ground_state": ["The learned potential PET-MAD, first guess at the structure, which DFT may not use (12 atoms): 10 s on 4 vCPUs (AMD EPYC).", "Our DFT code, r²SCAN single point, 5 runs (12 atoms): from 8 s (160 k-points, light settings) to 16 s (432 k-points) on 4 vCPUs (AMD EPYC), summing to 66 s.", "Our DFT code, r²SCAN relaxation (12 atoms, 180 k-points, 5 steps): 9 s on 16 vCPUs (AMD EPYC).", "Our DFT code, r²SCAN single point with band energies (12 atoms, 250 k-points, bands at 115 k-points): 10 s on 16 vCPUs (AMD EPYC).", "Our DFT code, r²SCAN single point with density of states (12 atoms, 108 k-points, 864-point k-mesh for the density of states): 22 s on 4 vCPUs (AMD EPYC).", "Our DFT code, r²SCAN+SOC single point with density of states (12 atoms, 108 k-points, 864-point k-mesh for the density of states): 23 s on 16 vCPUs (AMD EPYC).", "Together these used 18 vCPU-minutes."]}}